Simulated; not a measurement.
{"material": "amorphous In₀.₇Ti₀.₃O₁N₀.₄₃ on 4H-SiC", "family": "amorphous insulators on GaN and silicon carbide", "design": {"channel": "4H-SiC", "host": "In", "guest": "Ti", "share": 0.3, "nitrogen": 0.3}, "what": "one cell of amorphous In₀.₇Ti₀.₃O₁N₀.₄₃", "formula": "In32Ti14N20O46", "method": "Quenched from the melt with the learned potential PET-MAD, which also gave the vibrations, and relaxed with its cell in r²SCAN (our DFT code). The gap with vibrations is from one snapshot, so its difference from the gap at rest is noisy. A gap is at Γ. It passes over one filled level for every 20 anions, and up to as many empty ones that are spread over fewer than ten atoms. The optical permittivity is from r²SCAN in VASP.", "check_against_measurements": {"summary": "Barriers for holes were compared with 18 photoemission values from three groups, mostly of simple oxides on GaN. A change of insulator within one group's values was 0.63 eV off, against 1.03 eV for predicting no change, but among the metal oxides alone it was hardly better than predicting no change. Barriers for electrons failed the same check (1.6 eV off, no better than no change), and oxynitrides, the interface's own dipole and the other properties are unchecked.", "properties": {"barrier for holes": {"bar": "missed, with an error in a change of 0.63 eV, where 0.5 was allowed and predicting no change gives 1.03", "least_change_taken_as_resolved": "0.65 eV"}}, "failed": {"barrier for electrons": "an error in a change of 1.63 eV, against a bar of 0.50 and 1.60 for predicting no change"}}, "caveats": ["By our own rule, a cell is partly crystallised if its cations' strongest Bragg peak is over half a perfect crystal's. Glassy ones have 0.15 to 0.4 of it, and some lie between.", "The hybrid's gaps of these glasses can miss those of real films by about 2 eV either way. Silica's is 9.9 eV against a measured 8.9 (Afanas'ev and Stesmans, 2000), and MgO's barriers on GaN are 2.3 eV for holes and 0.1 for electrons, against a measured 1.2 and 2.8 (Supardan and colleagues, 2019)."], "caution": "Some of these results are doubtful; see the notes after them.", "quench_ps": 14.7, "partly_crystallised": false, "density_g_cm3": 5.59, "optical_permittivity_zz": 5.364, "gap_ev": {"r2scan": 1.546, "hse06": 2.31, "dielectric_dependent_pbe0": 2.544, "dielectric_dependent_pbe0_with_vibrations": 2.456}, "cations": {"In": {"anions_around": 4.844, "median_bond_angstrom": 2.17}, "Ti": {"anions_around": 5.143, "median_bond_angstrom": 1.913}}, "largest_force_left_ev_angstrom": 0.056, "structure_from_learned_potential": {"lattice_angstrom": [[11.684, 0.0, 0.0], [0.0, 11.684, 0.0], [0.0, 0.0, 11.684]], "sites_fractional": [["In", 0.3751, 0.413, 0.5793], ["N", 0.7862, 0.8498, 0.0446], ["Ti", 0.1698, 0.2569, 0.9774], ["O", 0.3077, 0.1476, 0.8602], ["Ti", 0.1175, 0.333, 0.6871], ["In", 0.368, 0.0475, 0.1907], ["In", 0.641, 0.5103, 0.583], ["N", 0.6159, 0.1527, 0.4986], ["O", 0.1441, 0.3565, 0.8517], ["N", 0.3165, 0.5511, 0.4786], ["O", 0.7421, 0.6629, 0.5604], ["In", 0.1649, 0.562, 0.3785], ["Ti", 0.3072, 0.1354, 0.7064], ["O", 0.5481, 0.7563, 0.185], ["O", 0.5864, 0.4873, 0.4078], ["N", 0.1976, 0.708, 0.2773], ["O", 0.9376, 0.117, 0.1346], ["Ti", 0.8908, 0.2696, 0.0222], ["O", 0.1194, 0.1876, 0.2712], ["In", 0.3574, 0.6871, 0.8935], ["O", 0.0364, 0.8647, 0.9909], ["O", 0.2739, 0.7679, 0.0398], ["In", 0.6237, 0.5175, 0.8998], ["In", 0.6086, 0.5946, 0.1421], ["N", 0.1267, 0.9719, 0.4163], ["O", 0.526, 0.2001, 0.9629], ["O", 0.2887, 0.2901, 0.0647], ["O", 0.0551, 0.309, 0.0733], ["N", 0.3885, 0.3506, 0.3951], ["O", 0.3943, 0.8305, 0.7608], ["In", 0.8744, 0.5366, 0.0963], ["In", 0.5608, 0.835, 0.3569], ["O", 0.2853, 0.5319, 0.9592], ["O", 0.5369, 0.359, 0.6328], ["O", 0.8795, 0.3752, 0.1697], ["In", 0.0595, 0.6521, 0.6488], ["In", 0.8027, 0.8234, 0.2239], ["Ti", 0.4413, 0.5081, 0.3613], ["Ti", 0.5889, 0.2057, 0.6462], ["N", 0.2034, 0.692, 0.7787], ["N", 0.9708, 0.6063, 0.803], ["N", 0.0246, 0.6401, 0.4679], ["In", 0.7509, 0.0317, 0.4802], ["In", 0.0953, 0.7546, 0.1328], ["O", 0.4174, 0.5423, 0.206], ["N", 0.7601, 0.7903, 0.8042], ["In", 0.2221, 0.9347, 0.9902], ["In", 0.8733, 0.4586, 0.7846], ["In", 0.8509, 0.6151, 0.4241], ["Ti", 0.8771, 0.1744, 0.7341], ["O", 0.019, 0.6213, 0.0372], ["In", 0.5113, 0.9338, 0.6713], ["N", 0.9459, 0.3252, 0.6912], ["O", 0.5066, 0.1536, 0.1887], ["In", 0.3629, 0.7384, 0.2044], ["In", 0.7596, 0.4034, 0.3125], ["In", 0.3905, 0.4337, 0.0578], ["O", 0.4863, 0.6085, 0.6257], ["In", 0.902, 0.7421, 0.9153], ["O", 0.4597, 0.8622, 0.5178], ["N", 0.9114, 0.0113, 0.8253], ["O", 0.635, 0.3036, 0.2518], ["O", 0.1359, 0.4743, 0.6454], ["O", 0.7034, 0.4869, 0.7494], ["N", 0.5727, 0.4218, 0.051], ["N", 0.7201, 0.1716, 0.7389], ["O", 0.8559, 0.4105, 0.9552], ["O", 0.2835, 0.2834, 0.655], ["N", 0.7287, 0.8851, 0.3751], ["O", 0.2659, 0.0078, 0.6187], ["N", 0.4686, 0.1075, 0.7125], ["O", 0.3473, 0.1143, 0.3688], ["O", 0.1092, 0.41, 0.3075], ["O", 0.4611, 0.682, 0.3889], ["In", 0.898, 0.9893, 0.0229], ["N", 0.5211, 0.6587, 0.9535], ["Ti", 0.7911, 0.7882, 0.6482], ["Ti", 0.0182, 0.3055, 0.24], ["Ti", 0.2463, 0.8299, 0.712], ["O", 0.94, 0.8057, 0.6238], ["O", 0.9449, 0.2084, 0.8923], ["Ti", 0.3937, 0.6896, 0.5329], ["Ti", 0.0628, 0.0508, 0.8392], ["O", 0.7431, 0.2111, 0.047], ["O", 0.9007, 0.2727, 0.3464], ["O", 0.1058, 0.2548, 0.5187], ["O", 0.2091, 0.9725, 0.1642], ["O", 0.4022, 0.8997, 0.293], ["O", 0.1262, 0.0998, 0.977], ["O", 0.2503, 0.7788, 0.5567], ["In", 0.0667, 0.0708, 0.549], ["In", 0.9152, 0.2953, 0.5161], ["O", 0.6913, 0.9225, 0.625], ["N", 0.8913, 0.1107, 0.5715], ["Ti", 0.4591, 0.0859, 0.8978], ["N", 0.9798, 0.8502, 0.2437], ["In", 0.124, 0.5505, 0.8891], ["O", 0.1059, 0.1435, 0.7198], ["In", 0.6372, 0.796, 0.9514], ["In", 0.0716, 0.8024, 0.3974], ["In", 0.5136, 0.2164, 0.3636], ["In", 0.7367, 0.988, 0.7953], ["N", 0.7795, 0.5934, 0.2519], ["O", 0.8029, 0.4422, 0.4867], ["O", 0.3924, 0.9976, 0.0117], ["O", 0.5743, 0.9584, 0.8617], ["In", 0.233, 0.2591, 0.3873], ["Ti", 0.6058, 0.2555, 0.0976], ["O", 0.7438, 0.6158, 0.0028], ["In", 0.3076, 0.9513, 0.4464], ["In", 0.0565, 0.0216, 0.244], ["O", 0.1715, 0.9357, 0.8123]]}, "structure_after_r2scan": {"lattice_angstrom": [[11.567, 0.195, -0.001], [0.195, 11.69, -0.04], [-0.001, -0.04, 11.78]], "sites_fractional": [["In", 0.3692, 0.409, 0.5743], ["N", 0.7828, 0.8601, 0.0415], ["Ti", 0.1736, 0.2584, 0.9747], ["O", 0.3065, 0.1529, 0.8609], ["Ti", 0.1149, 0.3325, 0.6868], ["In", 0.3681, 0.0471, 0.1913], ["In", 0.6405, 0.5104, 0.5851], ["N", 0.6163, 0.1556, 0.4999], ["O", 0.1441, 0.3581, 0.8491], ["N", 0.3158, 0.5516, 0.4793], ["O", 0.7415, 0.6633, 0.5624], ["In", 0.1639, 0.5593, 0.3758], ["Ti", 0.3067, 0.1346, 0.7072], ["O", 0.5495, 0.7557, 0.188], ["O", 0.5842, 0.4796, 0.4112], ["N", 0.1959, 0.7056, 0.2771], ["O", 0.9406, 0.1191, 0.1362], ["Ti", 0.8884, 0.2756, 0.0166], ["O", 0.1243, 0.187, 0.265], ["In", 0.36, 0.6839, 0.8949], ["O", 0.0359, 0.8659, 0.9919], ["O", 0.2755, 0.7649, 0.0416], ["In", 0.6358, 0.509, 0.908], ["In", 0.6098, 0.5938, 0.1436], ["N", 0.124, 0.9704, 0.415], ["O", 0.524, 0.1991, 0.9662], ["O", 0.2902, 0.2918, 0.0647], ["O", 0.0534, 0.3136, 0.0668], ["N", 0.3853, 0.3503, 0.392], ["O", 0.3946, 0.83, 0.7623], ["In", 0.8775, 0.5372, 0.1014], ["In", 0.5601, 0.8298, 0.3597], ["O", 0.2917, 0.5273, 0.954], ["O", 0.533, 0.3609, 0.6345], ["O", 0.8751, 0.3706, 0.1623], ["In", 0.0613, 0.6526, 0.6472], ["In", 0.7982, 0.8466, 0.2192], ["Ti", 0.4403, 0.5065, 0.3608], ["Ti", 0.586, 0.2072, 0.6461], ["N", 0.205, 0.6929, 0.7807], ["N", 0.9746, 0.6076, 0.8023], ["N", 0.0229, 0.6406, 0.4675], ["In", 0.7525, 0.0292, 0.4841], ["In", 0.0946, 0.7549, 0.1327], ["O", 0.4196, 0.5423, 0.2059], ["N", 0.7616, 0.7911, 0.8061], ["In", 0.2221, 0.9327, 0.9926], ["In", 0.877, 0.4635, 0.7817], ["In", 0.8481, 0.6152, 0.4235], ["Ti", 0.8764, 0.1752, 0.7326], ["O", 0.0191, 0.6208, 0.0379], ["In", 0.5097, 0.9303, 0.6723], ["N", 0.9441, 0.3249, 0.6894], ["O", 0.508, 0.1501, 0.1884], ["In", 0.362, 0.7381, 0.2068], ["In", 0.7574, 0.4008, 0.3125], ["In", 0.3943, 0.4314, 0.0599], ["O", 0.4884, 0.6167, 0.6255], ["In", 0.9061, 0.7445, 0.9167], ["O", 0.458, 0.8608, 0.5185], ["N", 0.912, 0.0139, 0.8268], ["O", 0.6399, 0.2931, 0.2525], ["O", 0.1355, 0.4726, 0.6434], ["O", 0.7033, 0.4887, 0.75], ["N", 0.5785, 0.417, 0.056], ["N", 0.7192, 0.1738, 0.7368], ["O", 0.8421, 0.4125, 0.949], ["O", 0.2836, 0.2801, 0.6536], ["N", 0.7271, 0.8846, 0.3769], ["O", 0.262, 0.0112, 0.6157], ["N", 0.4682, 0.1062, 0.7108], ["O", 0.3485, 0.1138, 0.3692], ["O", 0.1068, 0.4097, 0.3014], ["O", 0.4591, 0.6791, 0.3884], ["In", 0.8948, 0.9976, 0.021], ["N", 0.5255, 0.655, 0.9542], ["Ti", 0.7903, 0.7864, 0.651], ["Ti", 0.0186, 0.3035, 0.2335], ["Ti", 0.2453, 0.829, 0.7157], ["O", 0.9393, 0.8067, 0.6264], ["O", 0.9499, 0.2104, 0.8891], ["Ti", 0.3913, 0.6897, 0.5324], ["Ti", 0.0623, 0.0593, 0.8432], ["O", 0.7465, 0.2037, 0.0392], ["O", 0.9038, 0.2759, 0.3436], ["O", 0.1049, 0.2528, 0.5187], ["O", 0.2107, 0.9694, 0.1653], ["O", 0.401, 0.8984, 0.2937], ["O", 0.1304, 0.1028, 0.9798], ["O", 0.2458, 0.7786, 0.5609], ["In", 0.0713, 0.0692, 0.5523], ["In", 0.9141, 0.2934, 0.5142], ["O", 0.691, 0.9235, 0.6266], ["N", 0.8918, 0.1116, 0.5724], ["Ti", 0.4571, 0.0865, 0.901], ["N", 0.9773, 0.8536, 0.2433], ["In", 0.128, 0.5494, 0.8876], ["O", 0.1029, 0.146, 0.7214], ["In", 0.6376, 0.7928, 0.9503], ["In", 0.0687, 0.8021, 0.3966], ["In", 0.5139, 0.2142, 0.3614], ["In", 0.7364, 0.9892, 0.7971], ["N", 0.7771, 0.5812, 0.2562], ["O", 0.802, 0.4428, 0.4879], ["O", 0.3917, 0.9991, 0.0122], ["O", 0.573, 0.9592, 0.8607], ["In", 0.2303, 0.2599, 0.3859], ["Ti", 0.6091, 0.2505, 0.0989], ["O", 0.7478, 0.6204, 0.0077], ["In", 0.3064, 0.9528, 0.4448], ["In", 0.057, 0.0221, 0.2455], ["O", 0.1752, 0.9409, 0.8155]]}, "notes_on_the_results": {"known_limit": "Against 12 measured cases on GaN and SiC, ten of this method's conduction edges were within about 0.8 eV, as often high as low. MgO's was about 3 eV too low, and that of an oxide of Al and Ti 1.5 eV too high. So a change in the barrier for electrons between insulators was no better than predicting none. "}, "run_times": ["r²SCAN and HSE06 on the channel's crystal in our DFT code (8 atoms): 8 s on 16 vCPUs (Intel Xeon).", "melt, quench and vibrations of the glass with PET-MAD, 6 runs (112 atoms): 2,014 to 2,406 s each on 4 vCPUs (AMD EPYC).", "r²SCAN relaxation of the glass in our DFT code, 6 runs (112 atoms): 240 to 973 s each on 16 vCPUs (AMD EPYC, Intel Xeon).", "levels of the glass in our DFT code, once with HSE06 and twice with dielectric-dependent PBE0, 6 runs (112 atoms): 362 to 804 s each on 16 vCPUs (AMD EPYC, Intel Xeon).", "melt and quench of the insulator on the channel with PET-MAD, 10 runs (293 atoms): 785 to 4,073 s each on 16 vCPUs (AMD EPYC, Intel Xeon).", "r²SCAN relaxation of the stack in our DFT code, 10 runs (389 atoms): 314 to 1,133 s each on 16 vCPUs (AMD EPYC, Intel Xeon)."]}